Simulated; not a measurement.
{"formula": "CH6CaN2O10Re2", "space_group": "P-1", "property": "spin–orbit splittings at the band edges", "method": {"name": "r²SCAN with spin–orbit coupling", "program": "dft", "known_error": "In our tests on 11 semiconductors with no atom heavier than tellurium, r²SCAN's split-off energies were typically 5% under the measured ones (in Carrier and Wei, arXiv:cond-mat/0403409), while its gaps are usually too narrow, and its spin splittings have had only one test against measurement (Sakano et al., arXiv:1205.3005)."}, "notes": ["The bands, and so the gap, were made self-consistent with spin–orbit coupling, with no atom moved.", "The crystal has an inversion, which with time reversal keeps every level twofold, so no band's spins are split.", "Coordinates of k are in the reciprocal axes of the conventional cell.", "The remaining notes are on the crystal's structure and ground state.", "The gap in r²SCAN+rVV10 is typically 20 to 30% too narrow, by our tests."], "structure": {"cell": {"a": 7.212, "b": 8.977, "c": 8.897, "alpha": 110.88, "beta": 90.24, "gamma": 105.15}, "sites": [["Ca", "2i", 0.075, 0.2169, 0.4851], ["Re", "2i", 0.2141, 0.6677, 0.8328], ["Re", "2i", 0.3418, 0.618, 0.3541], ["C", "2i", 0.2572, 0.1215, 0.7604], ["O", "2i", 0.1272, 0.7619, 0.7215], ["O", "2i", 0.123, 0.0649, 0.6453], ["O", "2i", 0.0995, 0.4563, 0.7543], ["O", "2i", 0.1715, 0.7585, 0.0312], ["O", "2i", 0.2184, 0.4698, 0.4278], ["O", "2i", 0.2312, 0.0933, 0.2607], ["O", "2i", 0.2499, 0.7881, 0.4266], ["O", "2i", 0.3159, 0.5396, 0.1464], ["O", "2i", 0.4163, 0.3211, 0.5759], ["O", "2i", 0.4614, 0.7039, 0.8252], ["N", "2i", 0.24, 0.2306, 0.9034], ["N", "2i", 0.4196, 0.0732, 0.7405], ["H", "2i", 0.1288, 0.2807, 0.9108], ["H", "2i", 0.1835, -0.0169, 0.1783], ["H", "2i", 0.3509, 0.2899, 0.9922], ["H", "2i", 0.3343, 0.1574, 0.2199], ["H", "2i", 0.4256, 0.983, 0.6349], ["H", "2i", 0.4665, 0.8775, 0.1738]], "relaxed_in": "r²SCAN+rVV10", "starting_structure": "a calculated one from the Materials Project"}, "values": {"r²SCAN_gap_without_the_coupling_eV": 3.77, "r²SCAN_gap_with_the_coupling_eV": 3.74, "valence_top_at": "near k = (0, 0.33, −0.33)", "conduction_bottom_at": "zone-boundary point k = (0.5, 0, −0.5)", "valence_spin_splitting_meV": 0, "valence_spin_splitting_coefficient_α_eV_Å": 0, "conduction_spin_splitting_meV": 0, "conduction_spin_splitting_coefficient_α_eV_Å": 0}, "ground_state": {"method": "r²SCAN+rVV10", "program": "dft", "energy_above_hull_meV_per_atom": 41, "magnetic_order": "none"}, "notes_on_the_results": {"notes": ["Without the coupling, neither edge is a threefold level that lies clear of the other bands, so no split-off energy is given."]}, "run_times": {"this_property": ["r²SCAN single point, 2 runs (44 atoms): 10 s (24 k-points) and 23 s (80 k-points) on 16 vCPUs (AMD EPYC).", "r²SCAN single point with band energies, 2 runs (44 atoms, 24 k-points): 22 s (bands at 60 k-points) and 37 s (bands at 108 k-points) on 16 vCPUs (AMD EPYC).", "r²SCAN+SOC single point with band energies (44 atoms, 24 k-points, with a search for the band edges over many further k-points): 37 s on 16 vCPUs (AMD EPYC).", "Together these used 34 vCPU-minutes."]}}